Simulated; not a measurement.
{"formula": "Lu2MoO6", "space_group": "C2/c", "property": "Seebeck coefficient against doping and temperature", "of": {"carriers": "electrons"}, "method": {"name": "Boltzmann equation at a constant relaxation time, on r²SCAN's bands with spin–orbit coupling", "program": "The DFT code and BoltzTraP2 26.3.1", "known_error": "In our only tests with gaps over 1 eV in r²SCAN, on three oxides and TiCoSb, whose gaps reach 2.2 eV, it fell short of all 14 measured coefficients, typically by a third. Our checks add no k-points between the lines that a note describes, so a value can occasionally be off by several times what they show, above all where many bands cross near an edge, as in a supercell."}, "notes": ["Each mass is that of one parabolic band with as many electrons and the same conductivity or Seebeck coefficient.", "While one sign of carrier conducts, the coefficient depends on how the relaxation time changes with energy, and not on its length. The second set of values has scattering in proportion to the density of states, which in doped crystals missed measurements by more, nearly always falling short, and sometimes had the wrong sign.", "The highest power factor is sought among the dopings of 10¹⁷ to 10²¹ per cm³ that give the coefficient the carriers' own sign, and leave the Fermi level within 0.5 eV of the gap.", "Doping only moves the Fermi level in the static crystal's bands, which is crude at 10²¹ per cm³. Phonon drag and polarons are left out, and whether the crystal can be so doped or so heated isn't calculated.", "The remaining notes are on the crystal's structure and ground state.", "The gap in r²SCAN is typically 20 to 30% too narrow, by our tests."], "caution": "Some of these results are doubtful; see the notes after them.", "structure": {"cell": {"a": 16.21, "b": 10.865, "c": 5.258, "beta": 108.73}, "sites": [["Lu", "4e", 0, 0.1055, 0.25], ["Lu", "4e", 0, 0.638, 0.25], ["Lu", "8f", 0.1663, 0.1164, 0.8761], ["Mo", "8f", 0.1553, 0.3616, 0.4375], ["O", "8f", 0.0706, 0.2338, 0.58], ["O", "8f", 0.0795, 0.4705, 0.487], ["O", "8f", 0.0913, 0.0207, 0.0793], ["O", "8f", 0.1065, 0.2809, 0.1261], ["O", "8f", 0.2281, 0.2961, 0.7456], ["O", "8f", 0.2384, 0.4493, 0.3623]], "relaxed_in": "r²SCAN", "starting_structure": "a calculated one from the Materials Project"}, "values": {"net_doping_per_cm3": [1e+18, 1e+19, 1e+20, 1e+21], "seebeck_coefficient_microvolt_per_K": {"300 K": [-692, -494, -295, -92], "600 K": [-750, -552, -353, -155], "900 K": [-783, -585, -387, -188]}, "seebeck_coefficient_with_scattering_by_density_of_states_microvolt_per_K": {"300 K": [-686, -488, -288, -79], "600 K": [-741, -543, -344, -146], "900 K": [-773, -576, -377, -178]}, "seebeck_coefficient_by_axis_microvolt_per_K": {"best conducting": {"300 K": [-694, -496, -296, -90], "600 K": [-748, -550, -351, -152], "900 K": [-779, -581, -383, -183]}, "second": {"300 K": [null, null, null, null], "600 K": [null, null, null, null], "900 K": [null, null, null, null]}, "third": {"300 K": [null, null, null, null], "600 K": [null, null, null, null], "900 K": [null, null, null, null]}}, "conductivity_over_relaxation_time_1e18_per_ohm_m_s": {"300 K": [0.0029, 0.029, 0.28, 2.0], "600 K": [0.0015, 0.015, 0.14, 1.2], "900 K": [0.00099, 0.0098, 0.097, 0.85]}, "conductivity_over_relaxation_time_by_axis_1e18_per_ohm_m_s": {"best conducting": {"300 K": [0.0076, 0.075, 0.74, 5.4], "600 K": [0.0039, 0.039, 0.38, 3.1], "900 K": [0.0026, 0.026, 0.25, 2.2]}, "second": {"300 K": [null, null, null, null], "600 K": [null, null, null, null], "900 K": [null, null, null, null]}, "third": {"300 K": [null, null, null, null], "600 K": [null, null, null, null], "900 K": [null, null, null, null]}}, "undoped_seebeck_coefficient_microvolt_per_K": {"900 K": 867}, "undoped_seebeck_coefficient_with_scattering_by_density_of_states_microvolt_per_K": {"900 K": 1038}, "undoped_seebeck_coefficient_by_axis_microvolt_per_K": {"best conducting": {"900 K": 901}, "second": {"900 K": null}, "third": {"900 K": null}}, "undoped_conductivity_over_relaxation_time_1e18_per_ohm_m_s": {"900 K": 3.9e-05}, "undoped_conductivity_over_relaxation_time_by_axis_1e18_per_ohm_m_s": {"best conducting": {"900 K": 0.00011}, "second": {"900 K": null}, "third": {"900 K": null}}, "undoped_carriers_of_each_sign_per_cm3": {"900 K": 5100000000000000.0}, "fermi_level_above_the_conduction_band_bottom_eV": {"300 K": [-0.17, -0.11, -0.05, 0.03], "600 K": [-0.38, -0.26, -0.14, -0.01], "900 K": [-0.61, -0.43, -0.25, -0.06]}, "conductivity_mass_in_electron_masses": {"300 K": [9.8, 9.9, 10, 14], "600 K": [19, 19, 20, 24], "900 K": [29, 29, 29, 33]}, "seebeck_mass_in_electron_masses": {"300 K": [4.7, 4.7, 4.5, 3.3], "600 K": [3.6, 3.6, 3.6, 3.2], "900 K": [3.2, 3.2, 3.1, 2.9]}, "highest_power_factor_over_relaxation_time_1e10_W_per_m_K2_s": {"300 K": 3.1, "600 K": 3.0, "900 K": 3.0}, "doping_at_that_power_factor_per_cm3": {"300 K": 3e+20, "600 K": 6e+20, "900 K": 9e+20}, "seebeck_coefficient_at_that_power_factor_microvolt_per_K": {"300 K": -197, "600 K": -198, "900 K": -198}, "gap_of_these_bands_eV": 1.97}, "ground_state": {"method": "r²SCAN", "program": "dft", "energy_above_hull_meV_per_atom": 0, "magnetic_order": "none"}, "notes_on_the_results": {"notes": ["The electrons are so heavy that they may hop rather than move in bands, which the calculation assumes.", "The bands have a gap of 1.97 eV, against a gap of 2.05 eV without spin–orbit coupling.", "Within 0.3 eV of their bottom, the conduction bands have minima at the zone-boundary point k = (1, 0, 0) (one valley), at a point near k = (1.06, 0.02, −0.17) (2 valleys, 0.11 eV higher) and at a point near k = (1.21, 0, −0.4) (2 valleys, 0.28 eV higher). Here k is in the reciprocal axes of the conventional cell. Valleys with a barrier of under 15 meV between them count as one. Where two bands cross, the interpolation can make the crossing look like a valley.", "The sums count the calculated bands' states within 1.2 eV of the band edges, with BoltzTraP2's limit on the Fermi function's argument (fd._FD_XMAX) set to 60. For the second set, our script finds the mean squared velocity at each energy in bins of 0.005 meV, on up to eight randomly shifted k-meshes.", "BoltzTraP2 interpolated the bands from 1,003 k-points that symmetry leaves distinct, and misses further points near the edges by about 1 meV. The crystal's lattice planes lie up to 8.9 Å apart, so each k-point near a band edge was put on a line of 16 across the zone, at right angles to those planes. As a check, the sums were repeated with lines of half as many, with other random shifts. That changes the given tables of Seebeck coefficients and conductivities by 5% or less, with a coefficient's size taken as at least 86 μV/K and at most 500. Any that it changes by over 5%, or doesn't give, is null, as is an axis's coefficient wherever its conductivity is. So is any mass or power factor that rests on one, or itself changes by over 10%, or whose best doping isn't settled.", "The undoped values hang on the gap, and the coefficient above all on the assumption that electrons and holes have the same relaxation time. At 900 K they hold only for a perfect crystal, since a real one's defects can outnumber so few carriers. At 300 and 600 K so few carriers cross the gap that they aren't given.", "The values without an axis are for grains of all orientations side by side. In so low a symmetry the axes are the conductivity's principal ones, which are found anew at each doping and temperature. It can conduct under 5% as well along the second and along the third as it does at best, so the coefficient there is of little use.", "The remaining notes are on the crystal's structure and ground state.", "Learned potentials relaxed some other structures of this formula and put them higher, and DFT didn't calculate them, so one may still be lower."]}, "run_times": {"this_property": ["r²SCAN+SOC single point with band energies, 2 runs (36 atoms, 30 k-points): 2.3 min (bands at 33 k-points) and 4.0 min (bands at 71 k-points) on 16 vCPUs (Intel Xeon).", "r²SCAN+SOC single point with band energies, 9 runs (36 atoms, 30 k-points): from 2.6 min (bands at 104 k-points) to 25 min (bands at 103 k-points) on 16 vCPUs (Intel Xeon), summing to 58 min.", "BoltzTraP2, band interpolation and Boltzmann transport, 2 runs (36 atoms, 25 bands): 20 s (491 irreducible k-points) and 28 s (1,003 irreducible k-points) on 4 vCPUs (AMD EPYC).", "BoltzTraP2, band interpolation and search for valleys (36 atoms, 25 bands, 80 irreducible k-points): 2 s on 4 vCPUs (Intel Xeon).", "Together these used 17 vCPU-hours."]}}